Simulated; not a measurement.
{"formula": "RbAgNpBr6", "space_group": "P-31c", "property": "magnetic ground state among collinear orders", "method": {"name": "r²SCAN+U (U = 1 eV on Np)", "program": "dft", "known_error": "Our tests don't give its error for the magnetic order of a compound of Np or Pu, and it can choose the wrong order, or give one to a crystal that really has none."}, "notes": ["The moments are spins alone, and a site's is that within a sphere whose radius is about 0.4 of its atom's shortest bond.", "The values with spin–orbit coupling rest on a further run, with no atom moved and the spins started along c. All the others leave it out. A small change in an actinide's spin doesn't show that the coupling matters little.", "The moments on neptunium are the spins alone, without the orbital moment, which opposes the spin and is usually as large or larger. The real moments on neptunium, and their order, may be quite different, or they may vanish.", "This is the lowest state found from seven collinear starts."], "caution": "Some of these results are doubtful; see the notes after them.", "values": {"magnetic_order": "ferromagnetic", "kind_of_order_is_decided_in_this_method": false, "net_moment_μB_per_formula_unit": 3.0, "magnetisation_T": 0.099, "site_moments_μB": {"Np": 3.0}, "with_spin_orbit": {"sizes_of_spin_moments_μB": {"Np": 2.85}, "net_spin_moment_μB_per_formula_unit": 2.88}, "without_it_on_the_same_k_points": {"sizes_of_spin_moments_μB": {"Np": 3.0}, "net_spin_moment_μB_per_formula_unit": 3.0}}, "structure": {"cell": {"a": 7.211, "c": 15.622}, "sites": [["Rb", "2b", 0, 0, 0], ["Ag", "2c", "1/3", "2/3", 0.25], ["Np", "2d", "2/3", "1/3", 0.25], ["Br", "12i", 0.0113, 0.3635, 0.6459]], "relaxed_in": "r²SCAN+U (U = 1 eV on Np)", "starting_structure": "a calculated one from the Alexandria database"}, "ground_state": {"method": "r²SCAN+U", "program": "dft", "energy_above_hull_meV_per_atom": 15}, "notes_on_the_results": {"notes": ["The magnetic order is undecided, since the lowest states are too close to rank with confidence. One of them has opposed spins and no net moment, and the values are for another. The spins lie 7.2 Å or more apart and hardly couple, so they would be paramagnetic at all but the lowest temperatures.", "The electrons with a U may settle in several states, and this is the lowest that a search found in this cell."]}}